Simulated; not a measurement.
{"formula": "Li2SbAsS4", "space_group": "Imma", "property": "spin–orbit splittings at the band edges", "method": {"name": "r²SCAN with spin–orbit coupling", "program": "dft", "known_error": "In our tests on 11 semiconductors with no atom heavier than tellurium, r²SCAN's split-off energies were typically 5% under the measured ones (in Carrier and Wei, arXiv:cond-mat/0403409), while its gaps are usually too narrow, and its spin splittings have had only one test against measurement (Sakano et al., arXiv:1205.3005)."}, "notes": ["The bands, and so the gap, were made self-consistent with spin–orbit coupling, with no atom moved.", "The crystal has an inversion, which with time reversal keeps every level twofold, so no band's spins are split.", "Coordinates of k are in the reciprocal axes of the conventional cell.", "The remaining notes are on the crystal's structure and ground state.", "The gap in r²SCAN is typically 20 to 30% too narrow, by our tests."], "structure": {"cell": {"a": 7.501, "b": 7.644, "c": 10.695}, "sites": [["Li", "4a", 0, 0, 0], ["Li", "4c", 0.25, 0.25, 0.25], ["Sb", "4b", 0, 0, 0.5], ["As", "4d", 0.25, 0.25, 0.75], ["S", "8h", 0, 0.0114, 0.7547], ["S", "8i", 0.241, 0.25, 0.9945]], "relaxed_in": "r²SCAN", "starting_structure": "a calculated one from the Alexandria database"}, "values": {"r²SCAN_gap_without_the_coupling_eV": 1.3, "r²SCAN_gap_with_the_coupling_eV": 1.27, "valence_top_at": "near k = (0.08, 0, 1)", "conduction_bottom_at": "near k = (0, 0.29, 0.29)", "valence_spin_splitting_meV": 0, "valence_spin_splitting_coefficient_α_eV_Å": 0, "conduction_spin_splitting_meV": 0, "conduction_spin_splitting_coefficient_α_eV_Å": 0}, "ground_state": {"method": "r²SCAN", "program": "dft", "energy_above_hull_meV_per_atom": 93, "magnetic_order": "none"}, "notes_on_the_results": {"notes": ["Without the coupling, neither edge is a threefold level that lies clear of the other bands, so no split-off energy is given."]}, "run_times": {"this_property": ["r²SCAN+SOC single point with band energies (16 atoms, 3×3×3 k-mesh, with a search for the band edges over many further k-points): 10 s on 16 vCPUs (Intel Xeon)."]}}